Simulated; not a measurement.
{"formula": "K3Na2TlF9", "space_group": "P-3m1", "property": "orbital make-up of the electronic states", "method": {"name": "r²SCAN, with Löwdin's projections of the states", "program": "our DFT code", "known_error": "In our tests on 61 crystals, our DFT code and VASP agreed within 0.05 eV on a centre and 1 point on a share nine times in ten, but another choice of orbitals often changes a share by 10 to 60% of itself, and typically moves a centre by 0.1 eV, or by 0.3 for an early metal's d and 0.7 for a metal's p."}, "notes": ["Our DFT code projects the states on free atoms' orbitals, made orthogonal by Löwdin's method, and our own script averages over energy, so counts and shares are approximate.", "A shell's centre is the mean energy of the middle 80% of its filled states, over all its element's atoms, and its marks are the means around their 10% and 90% points. Its count includes its share of the bonds, so a formally empty shell has one too.", "What a shell has below the lowest energy that is counted, as in the 2s bands of N, O and F, is left out, so its count can be short.", "Energies are from the Fermi level, and states are counted down to −12 eV, or −17 for K 3p and Tl 6s. A shell may have gaps between its marks, so its centre is a mean and needn't be a level. Weight in a distant band can pull a mark far out, and the centre too.", "Densities of states are of both spins, and are converged to about 5%, except beside narrow peaks and in dips. Those at the Fermi level are averaged over about 0.1 eV, so beside a steep edge they take in its tail.", "The empty d shell of K isn't projected on, though those of Ca, Sr and Ba are. So the other atoms' figures take in part of that weight, and can read up to about a fifth higher than they would beside one of those three.", "The rest of the states lies in shells that aren't named, such as most elements' outer s, or in no orbital, as between the atoms. Most metals' empty p shells aren't projected on, so their neighbours' counts and shares take in part of that weight.", "These states are calculated without spin–orbit coupling, which would split Tl 6p.", "The remaining notes are on the crystal's structure and ground state.", "Without a U, r²SCAN can turn an insulating oxide or halide with moments into a metal.", "r²SCAN can give a metal moments that are too large, or that the real one lacks, and can choose the wrong order."], "caution": "The crystal's structure or ground state is in some doubt; see the notes after the results.", "values": {"filled_shells": {"K 3p": {"electrons_per_atom": 6.0, "centre_eV": -10.06, "lower_mark_eV": -10.1, "upper_mark_eV": -10.0}, "Tl 6s": {"electrons_per_atom": 0.6, "centre_eV": -4.45, "lower_mark_eV": -4.5, "upper_mark_eV": -4.4}, "Tl 6p": {"electrons_per_atom": 0.5, "centre_eV": -2.23, "lower_mark_eV": -3.8, "upper_mark_eV": -1.3}, "F 2p": {"electrons_per_atom": 5.7, "centre_eV": -1.11, "lower_mark_eV": -2.4, "upper_mark_eV": -0.4}}, "states_at_the_fermi_level_per_eV_per_atom": 0.69, "mean_states_per_eV_per_atom_in_ranges_from_the_fermi_level": {"−1.5 to 0 eV": 1.85, "−0.3 to 0 eV": 0.99, "0 to 0.3 eV": 0.22, "0 to 1.5 eV": 0.044}, "shares_at_the_fermi_level_percent": {"F 2p": 94, "the rest": 6}, "states_at_the_fermi_level_per_eV_per_atom_of_its_element": {"Tl 6s": 0.0, "Tl 6p": 0.001, "F 2p": 1.07}}, "structure": {"cell": {"a": 6.015, "c": 7.804}, "sites": [["K", "1a", 0, 0, 0], ["K", "2d", "1/3", "2/3", 0.2916], ["Na", "2d", "1/3", "2/3", 0.8255], ["Tl", "1b", 0, 0, 0.5], ["F", "3e", 0.5, 0, 0], ["F", "6i", 0.1624, 0.8376, 0.6678]], "relaxed_in": "r²SCAN", "starting_structure": "a calculated one from the Alexandria database"}, "ground_state": {"method": "r²SCAN", "program": "our DFT code", "energy_above_hull_meV_per_atom": 68, "magnetic_order": "ferromagnetic", "kind_of_order_is_decided_in_this_method": false}, "notes_on_the_results": {"notes": ["Within 1.5 eV of the Fermi level the density of states, per eV and atom and averaged over about 0.1 eV, is highest (3.00) at −0.85 eV. It stays above half of that from −1.48 to −0.53 eV. Within 1.5 eV of the Fermi level it is lowest (0.000) at the upper end of that range.", "The remaining notes are on the crystal's structure and ground state.", "The magnetic order is undecided, since the lowest states are too close to rank with confidence.", "The ground state's Fermi level lies about 0.1 eV below a gap of about 4.6 eV, with 1 hole between them for every 15 atoms."]}, "run_times": {"this_property": ["Our DFT code, r²SCAN single point with density of states (15 atoms, 245 k-points, 1,521-point k-mesh for the density of states, spin-polarised): 71 s on 16 vCPUs (Intel Xeon)."]}}